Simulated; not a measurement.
{"formula": "Cs2Mo3O9(TeO3)", "space_group": "P6_3", "property": "relaxed structure and formation energy", "method": {"name": "r²SCAN", "program": "dft", "known_error": "On oxides and halides in our tests, it missed measured formation enthalpies by 0.07 eV per atom and volumes by 1% on average. Its competing phases and elements may have used any of our builds. Put on one zero, their energies agreed within 0.13 meV per atom in nine of ten, but about one magnetic run in fifty ended in another state."}, "notes": ["A learned potential took the relaxation's first steps, and DFT finished it. No distortion of lower symmetry was looked for, except any that an order of spins or orbitals brings, so the crystal may be unstable against one.", "The values with spin–orbit coupling rest on a further run, with no atom moved. All the others leave it out.", "The hull is built from a list of measured and predicted phases of these elements, in the same method. Most of those were relaxed by a learned potential and then loosely by DFT, which in a few left the potential's cell as it was.", "In our tests the cohesive energies of 22 transition metals missed by 0.4 eV per atom on average, and a compound carries its elements' errors in proportion.", "A label such as Cs1 counts that element's sites, in the structure's order.", "The formation energy is relative to bcc Cs, bcc Mo, trigonal Te and O₂ molecules.", "Our list of phases has no other structure of this formula, so none was compared.", "In a wide-gap oxide of Ti, V, Nb, Ta, Mo or W, the gap in r²SCAN is typically 0 to 15% below the measured edge of absorption, by our tests."], "values": {"formation_energy_eV_per_atom": -2.04, "energy_above_hull_meV_per_atom": 0, "cohesive_energy_eV_per_atom": 5.07, "band_gap_eV": 3.0, "gap_is_direct": false, "least_direct_gap_eV": 3.03, "density_g_per_cm3": 4.94, "volume_Å3_per_atom": 16.31, "magnetic_order": "none", "formation_energy_with_spin_orbit_eV_per_atom": -2.037, "band_gap_with_spin_orbit_eV": 2.94, "least_direct_gap_with_spin_orbit_eV": 2.97, "dimensions_of_bonding": 3, "is_polar": true, "nearest_neighbours_Å": {"Mo–O": 1.73, "Te–O": 1.88, "Cs–O": 3.05}, "neighbours": {"Cs1": "12 O at 3.05 to 3.65 Å [3 more O at 3.84 Å]", "Cs2": "12 O (3 at 3.12 and 9 at 3.55 to 3.75 Å) [3 more O at 3.88 Å]", "Mo": "6 O (3 at 1.73 to 1.79 and 3 at 2.11 to 2.16 Å) [MoO₆ octahedron, uneven bonds, angles 77 to 103°]", "Te": "3 O at 1.88 Å [TeO₃ trigonal pyramid]", "O1": "2 Mo at 1.79 and 2.14 Å (139° apart) and 2 Cs at 3.12 and 3.58 Å", "O2": "1 Te at 1.88 Å, 1 Mo at 2.11 Å (Te–O–Mo 131°) and 2 Cs at 3.12 and 3.65 Å", "O3": "2 Mo at 1.78 and 2.16 Å (149° apart) and 2 Cs at 3.44 and 3.55 Å", "O4": "1 Mo at 1.73 Å and 2 Cs at 3.05 and 3.75 Å"}, "shortest_distances_of_other_pairs_Å": {"Mo–Mo": 3.68, "Cs–Mo": 4.0}, "lowest_mixture_of_other_formulas": [{"formula": "Cs2Mo3O10", "space_group": "C2/c", "share_of_atoms": 0.833, "formation_energy_eV_per_atom": -2.223, "structure_is_from": "the Materials Project"}, {"formula": "TeO2", "space_group": "P4_32_12", "share_of_atoms": 0.167, "formation_energy_eV_per_atom": -1.056, "structure_is_from": "the Materials Project"}], "energy_above_that_mixture_meV_per_atom": -12}, "measured": ["Measured at an unlisted temperature: a = 7.404 Å and c = 12.205 Å (Zhang et al., Crystal Growth & Design, 2011; COD 4500649). The relaxed volume is 1.3% larger. In the measured cell, the relaxed fractional coordinates put every atom within 0.04 Å of its measured place.", "The measured birefringence is 0.184, for light of 546.1 nm (quoted by Wu et al., Advanced Science, 2024).", "Measured: volume 16.10 Å³/atom (293 K, diffraction)."], "structure": {"cell": {"a": 7.426, "c": 12.295}, "sites": [["Cs", "2b", "1/3", "2/3", 0], ["Cs", "2b", "1/3", "2/3", 0.3637], ["Mo", "6c", 0.1349, 0.3388, 0.6636], ["Te", "2a", 0, 0, 0.4276], ["O", "6c", 0.0894, 0.5452, 0.6251], ["O", "6c", 0.1159, 0.8579, 0.4999], ["O", "6c", 0.1236, 0.8737, 0.1749], ["O", "6c", 0.1853, 0.796, 0.7991]], "relaxed_in": "r²SCAN", "before_relaxation": {"source": "a measured one from the Crystallography Open Database", "space_group": "P6_3", "cell": {"a": 7.404, "c": 12.205}, "sites": [["Cs", "2b", "1/3", "2/3", 0], ["Cs", "2b", "1/3", "2/3", 0.3596], ["Mo", "6c", 0.1346, 0.3394, 0.6612], ["Te", "2a", 0, 0, 0.4243], ["O", "6c", 0.089, 0.545, 0.622], ["O", "6c", 0.1171, 0.8588, 0.497], ["O", "6c", 0.1241, 0.874, 0.1737], ["O", "6c", 0.1891, 0.7941, 0.7981]]}}, "notes_on_the_results": {"notes": ["Through its 6 O, Mo shares corners with 4 Mo (Mo–O–Mo 139 to 149°) and 1 Te. Through its 3 O, Te shares corners with 3 Mo. That count leaves out Cs.", "The relaxed crystal is itself among the listed phases, one from the Materials Project, and the Materials Project or the COD lists a sample in its space group.", "No moments survive from a start with parallel spins.", "The band gap is indirect, from K to a point near k = (0, 0, 0.25). The least direct gap lies at Γ. Here k is in the reciprocal axes of the conventional cell."]}, "run_times": {"relaxation_and_ground_state": ["The learned potential PET-MAD, first guess at the structure, which DFT may not use (36 atoms): 13 s on 4 vCPUs (AMD EPYC).", "r²SCAN single point, 2 runs (36 atoms, 18 k-points): 35 s and 41 s (spin-polarised) on 4 vCPUs (AMD EPYC).", "r²SCAN single point (36 atoms, 75 k-points): 12 s on 16 vCPUs (AMD EPYC).", "r²SCAN relaxation (36 atoms, 18 k-points, 8 steps): 18 s on 16 vCPUs (AMD EPYC).", "r²SCAN single point with band energies, 2 runs (36 atoms, 18 k-points): 17 s (bands at 14 k-points) and 24 s (bands at 26 k-points) on 16 vCPUs (AMD EPYC).", "r²SCAN+SOC single point with band energies (36 atoms, 18 k-points, bands at 10 k-points): 44 s on 16 vCPUs (AMD EPYC).", "Together these used 37 vCPU-minutes."]}}